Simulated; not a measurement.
{"formula": "Ba4Ge3S9Cl2", "space_group": "P6_3", "property": "relaxed structure and ground state", "method": {"name": "PBE", "program": "dft", "in_general": "The crystal is relaxed with density functional theory in a plane-wave PAW code, using PBE, a GGA functional, with spin. DFT starts from a learned potential's guess (PET-MAD or PET-OMat) where that lies near the starting structure, and from the starting structure too where the guess goes far. A few collinear magnetic orders are tried wherever a moment survives, and the relaxation keeps the starting symmetry unless such an order lowers it. All this is at 0 K, for perfectly ordered crystals, without zero-point energy, spin–orbit coupling, a Hubbard U or long-range dispersion forces."}, "values": {"volume_Å3_per_atom": 29.36, "density_g_per_cm3": 3.54, "formation_energy_eV_per_atom": -1.41, "band_gap_eV": 2.51, "least_direct_gap_eV": 2.58, "magnetic_order": "none"}, "structure": {"cell": {"a": 9.991, "c": 12.224}, "sites": [["Ba", "2b", "1/3", "2/3", 0], ["Ba", "6c", 0.0793, 0.3299, 0.681], ["Ge", "6c", 0.1138, 0.4497, 0.3457], ["S", "6c", 0.0684, 0.7424, 0.938], ["S", "6c", 0.0799, 0.4234, 0.1681], ["S", "6c", 0.1183, 0.6691, 0.4064], ["Cl", "2a", 0, 0, 0.2048], ["Cl", "2b", "1/3", "2/3", 0.7394]], "relaxed_in": "PBE", "starting_structure": "a measured one from the Crystallography Open Database", "before_relaxation": {"space_group": "P6_3", "cell": {"a": 9.82, "c": 12.054}, "sites": [["Ba", "2b", "1/3", "2/3", 0], ["Ba", "6c", 0.0785, 0.329, 0.6831], ["Ge", "6c", 0.1159, 0.4481, 0.3511], ["S", "6c", 0.0699, 0.7499, 0.9385], ["S", "6c", 0.0866, 0.4256, 0.173], ["S", "6c", 0.1166, 0.6652, 0.4149], ["Cl", "2a", 0, 0, 0.2071], ["Cl", "2b", "1/3", "2/3", 0.7396]]}}, "measured": ["Measured at an unlisted temperature: a = 9.820 Å and c = 12.054 Å (Liu et al., Dalton Transactions, 2017; COD 7041862). The relaxed volume is 5.0% larger. In the measured cell, the relaxed fractional coordinates put every atom within 0.08 Å of its measured place."], "notes_on_the_results": {"notes": ["Relaxed Ba₄Ge₃S₉Cl₂: space group P6_3, 36 atoms in the primitive cell, 29.36 Å³ per atom, 3.54 g/cm³", "Neighbours: Ba1 has 1 Cl at 3.19 Å and 6 S (3 at 3.19 and 3 at 3.22 Å). Ba2 has 2 Cl at 2.99 and 3.12 Å and 7 S at 3.23 to 4.00 Å [1 more S at 4.65 Å]. Ge has 4 S (2 at 2.19, 1 at 2.29 and 1 at 2.30 Å) [GeS₄ tetrahedron, angles 102 to 114°]. S1 has 1 Ge at 2.19 Å and 3 Ba (1 at 3.19, 1 at 3.23 and 1 at 3.62 Å). S2 has 1 Ge at 2.19 Å and 4 Ba at 3.22 to 3.68 Å. S3 has 2 Ge at 2.29 and 2.30 Å (111° apart) and 2 Ba at 3.39 and 4.00 Å. Cl1 has 3 Ba at 2.99 Å. Cl2 has 4 Ba (3 at 3.12 and 1 at 3.19 Å). The shortest Ge–Ge distance is 3.78 Å.", "Formation energy: −1.410 eV per atom, from bcc Ba (space group Im-3m), Ge (space group Fd-3m), orthorhombic S₈ (space group Fddd) and Cl₂ molecules.", "Magnetism: no moments survive from a start with parallel spins.", "Band gap (PBE): 2.51 eV, indirect, from M to Γ. The least direct gap is 2.58 eV, at Γ."]}, "run_times": {"this_calculation": ["The learned potential PET-MAD, first guess at the structure, which DFT may not use (36 atoms): 14 s on 4 vCPUs (AMD EPYC).", "PBE single point (36 atoms, 18 k-points, spin-polarised): 57 s on 4 vCPUs (AMD EPYC).", "PBE single point (36 atoms, 48 k-points): 12 s on 16 vCPUs (AMD EPYC).", "PBE relaxation (36 atoms, 18 k-points, 7 steps): 20 s on 16 vCPUs (AMD EPYC).", "PBE single point with band energies, 2 runs (36 atoms, 18 k-points): 34 s (bands at 36 k-points) and 46 s (bands at 24 k-points) on 16 vCPUs (AMD EPYC).", "Together these used 35 vCPU-minutes."]}}